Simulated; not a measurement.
{"formula": "KLiZrCl6", "space_group": "P-31c", "property": "refractive index and optical absorption", "method": {"name": "r²SCAN+rVV10 by independent particles, moved to HSE06's gap, without excitons, local fields, phonons or spin–orbit coupling", "program": "dft", "known_error": "In our tests on 54 crystals with direct gaps over 1.2 eV, it missed the refractive index measured below the gap by 3% on average, while Abbe numbers were about a quarter too high, and absorption near the edge was often only half the measured."}, "notes": ["The onsets rest on HSE06's gap, which is too narrow in such halides, and leave out excitons, which lower a real edge and so take back part of that error. In our tests on five, that gap lay from 1.5 eV under the measured edge of absorption to 0.3 above it.", "The remaining notes are on the crystal's structure and ground state.", "The gap of a halide in r²SCAN+rVV10 is typically 25 to 35% too narrow, by our tests."], "structure": {"cell": {"a": 6.526, "c": 13.316}, "sites": [["K", "2b", 0, 0, 0], ["Li", "2c", "1/3", "2/3", 0.25], ["Zr", "2d", "2/3", "1/3", 0.25], ["Cl", "12i", 0.0082, 0.3756, 0.6425]], "relaxed_in": "r²SCAN+rVV10", "starting_structure": "a calculated one from the Alexandria database"}, "values": {"refractive_index_at_long_wavelengths": 1.74, "electronic_permittivity": 3.02, "refractive_index_at_589_nm": 1.77, "refractive_index_at_589_nm_by_polarisation": {"across c": 1.78, "along c": 1.77}, "birefringence_at_long_wavelengths": 0.005, "birefringence_at_589_nm": 0.006, "abbe_number": 28, "onset_of_direct_absorption_at_1_per_μm_eV": 5.16, "onset_above_band_gap_eV": 0.01, "onset_of_direct_absorption_at_10_per_μm_eV": 5.21, "direct_absorption_at_589_nm_per_μm": 0, "efficiency_of_an_ideal_solar_cell_0.5_μm_thick_by_direct_absorption_percent": 0.0}, "ground_state": {"method": "r²SCAN+rVV10", "program": "dft", "energy_above_hull_meV_per_atom": 15, "magnetic_order": "none"}, "notes_on_the_results": {"notes": ["Every transition is moved up by 0.93 eV, which makes the least direct gap 5.16 eV, as in HSE06. That is also its band gap.", "The transition across r²SCAN+rVV10's least direct gap, at Γ, is weak: its Kane energy 2|p|²/m is 0.05 eV, as a mean over polarisations (0.07 across c and 0.00 along c). That is summed over the 2 transitions within about 0.03 eV of the lowest. The first transition at that point whose mean Kane energy is 1 eV or more lies 0.15 eV higher. But absorption is strong just above that gap, so the transition across the least direct gap doesn't describe the edge.", "Up to 12 eV, the mean ε₂, smoothed by 0.1 eV, has peaks of 5.6 at 5.7 eV, 3.8 at 8.1 eV, 3.4 at 8.9 eV and 3.5 at 10.7 eV."]}, "run_times": {"this_property": ["HSE06 single point with band energies (18 atoms, 12 k-points, bands at 5 k-points): 21 s on 16 vCPUs (AMD EPYC).", "r²SCAN+rVV10 single point with independent-particle optics (18 atoms, 48 k-points, 164 bands, k·p interpolation between the k-points): 88 s on 4 vCPUs (Intel Xeon).", "r²SCAN+rVV10 single point with independent-particle optics (18 atoms, 48 k-points, 1 k-point for the optics, 54 empty bands): 58 s on 4 vCPUs (Intel Xeon).", "Together these used 15 vCPU-minutes."]}}